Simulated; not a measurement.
{"formula": "C2H6AuO2PS2", "space_group": "P-1", "property": "Bader charges", "method": {"name": "r²SCAN+rVV10, with Bader's analysis of the density", "program": "our DFT code", "known_error": "In our tests on over 100 crystals, our DFT code's and VASP's mean charges of an element differed by 0.01 e in the median, and by about 0.3 e at most, in perchlorates, where our DFT code's match a calculation with all the electrons."}, "notes": ["A Bader charge is not an oxidation state: in a salt it's usually smaller, and in an alloy it also counts how the atoms share the space.", "Our own script averages the atoms' charges, and gives any maximum of the density on a bond between two like atoms of a non-metal or metalloid to those atoms.", "The values leave out spin–orbit coupling.", "The remaining notes are on the crystal's structure and ground state.", "In a crystal of molecules, the gap in r²SCAN+rVV10 was typically 35 to 45% narrower than by G₀W₀ in our tests.", "With spin–orbit coupling a gap in r²SCAN+rVV10 is usually too narrow, so it needn't be nearer the real one than the gap without."], "values": {"mean_charges_e": {"Au": 0.14, "H": 0.07, "C": 0.39, "P": 2.7, "O": -1.36, "S": -0.65}, "mean_basin_volumes_Å3": {"Au": 27.2, "H": 6.3, "C": 9.2, "P": 6.4, "O": 14.3, "S": 29.1}}, "structure": {"cell": {"a": 6.832, "b": 9.405, "c": 12.305, "alpha": 106.75, "beta": 98.41, "gamma": 104.28}, "sites": [["Au", "2i", 0.0096, 0.0202, 0.1345], ["Au", "2i", 0.0623, 0.9881, 0.6287], ["H", "2i", 0.0309, 0.5588, 0.1846], ["H", "2i", 0.1293, 0.4181, 0.2284], ["H", "2i", 0.2786, 0.5424, 0.1643], ["H", "2i", 0.227, 0.6882, 0.4061], ["H", "2i", 0.2878, 0.6142, 0.6137], ["H", "2i", 0.3027, 0.8949, 0.4703], ["H", "2i", 0.3532, 0.5768, 0.7466], ["H", "2i", 0.3744, 0.8096, 0.3384], ["H", "2i", 0.3796, 0.3904, 0.0004], ["H", "2i", 0.3854, 0.2029, 0.917], ["H", "2i", 0.4013, 0.2499, 0.0698], ["H", "2i", 0.5462, 0.7009, 0.7023], ["C", "2i", 0.1228, 0.4788, 0.1652], ["C", "2i", 0.3472, 0.7969, 0.4207], ["C", "2i", 0.4098, 0.5985, 0.6728], ["C", "2i", 0.4433, 0.2958, 0.0015], ["P", "2i", 0.1911, 0.7512, 0.9832], ["P", "2i", 0.3221, 0.2974, 0.5618], ["O", "2i", 0.0342, 0.3665, 0.0483], ["O", "2i", 0.3334, 0.6398, 0.9759], ["O", "2i", 0.4759, 0.4694, 0.6115], ["O", "2i", 0.4622, 0.1996, 0.5071], ["S", "2i", 0.0963, 0.2788, 0.4293], ["S", "2i", 0.2371, 0.251, 0.7022], ["S", "2i", 0.2409, 0.8539, 0.8627], ["S", "2i", 0.2497, 0.8888, 0.1505]], "relaxed_in": "r²SCAN+rVV10", "starting_structure": "a measured one from the Crystallography Open Database"}, "ground_state": {"method": "r²SCAN+rVV10", "program": "our DFT code", "energy_above_hull_meV_per_atom": 133, "magnetic_order": "none"}, "notes_on_the_results": {"notes": ["The remaining notes are on the crystal's structure and ground state.", "Its volume ends 5% smaller than in the measured structure from which it began. The calculation leaves out thermal and zero-point expansion."]}, "run_times": {"this_property": ["Our DFT code, r²SCAN+rVV10 single point with Bader charges (56 atoms, 72 k-points): 74 s on 16 vCPUs (Intel Xeon)."]}}